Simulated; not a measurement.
{"formula": "EuRh2", "space_group": "Fd-3m", "property": "Mössbauer parameters", "of": {"nucleus": "151Eu"}, "method": {"name": "r²SCAN", "program": "dft", "known_error": "In our tests its isomer shifts missed 26 measured ones by 1.3 mm/s on average, of a range of 14."}, "notes": ["The parameters are for atoms at rest. Velocities are for the γ ray of 21.54 keV.", "The isomer shift is against EuF₃, from the density at the nucleus by a straight line that is fitted to the measured shifts of 26 sites. It spreads the shifts of Eu(II) about half as widely again as they are measured. For Eu(III) it has held only in oxides and a fluoride. Beside Cl and Br, r²SCAN left that ion partly divalent, and its shift 4 mm/s too low.", "In a metal, Eu that is really trivalent or of intermediate valence can come out too nearly divalent, with a shift that is several mm/s too low.", "The remaining notes are on the crystal's structure and ground state.", "r²SCAN puts Eu's filled 4f levels too high, which narrows the gap of a compound of divalent Eu or closes it, and its volume can be 5% too small. It also binds trivalent Eu too weakly, by about 0.6 eV for each Eu atom beyond its usual error, in our test against measurement.", "r²SCAN can give a metal moments that are too large, or that the real one lacks, and can choose the wrong order."], "values": {"sites": {"Eu": {"isomer_shift_mm_per_s": -3.4, "quadrupole_coupling_mm_per_s": 0}}}, "structure": {"origin_choice": 2, "cell": {"a": 7.591}, "sites": [["Eu", "8a", 0.125, 0.125, 0.125], ["Rh", "16d", 0.5, 0.5, 0.5]], "relaxed_in": "r²SCAN", "starting_structure": "a measured one from the Crystallography Open Database"}, "ground_state": {"method": "r²SCAN", "program": "dft", "energy_above_hull_meV_per_atom": 0, "magnetic_order": "ferromagnetic"}, "notes_on_the_results": {"notes": ["No hyperfine field is given, since in our tests at Eu and Gd its contact part was 3 to 8 times the whole measured field."]}, "run_times": {"this_property": ["r²SCAN single point with electric field gradients (6 atoms, 15×15×15 k-mesh, spin-polarised): 22 s on 16 vCPUs (AMD EPYC).", "r²SCAN single point with electric field gradients (6 atoms, 12×12×12 k-mesh, spin-polarised): 43 s on 4 vCPUs (AMD EPYC).", "Together these used 8.7 vCPU-minutes."]}}